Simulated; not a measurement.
{"formula": "Sr2CaPt", "space_group": "Cmcm", "property": "orbital make-up of the electronic states", "method": {"name": "r²SCAN+rVV10, with Löwdin's projections of the states", "program": "our DFT code", "known_error": "In our tests on 61 crystals, our DFT code and VASP agreed within 0.05 eV on a centre and 1 point on a share nine times in ten, but another choice of orbitals often changes a share by 10 to 60% of itself, and typically moves a centre by 0.1 eV, or by 0.3 for an early metal's d and 0.7 for a metal's p."}, "notes": ["Our DFT code projects the states on free atoms' orbitals, made orthogonal by Löwdin's method, and our own script averages over energy, so counts and shares are approximate.", "A shell's centre is the mean energy of the middle 80% of its filled states, over all its element's atoms, and its marks are the means around their 10% and 90% points. Its count includes its share of the bonds, so a formally empty shell has one too.", "Energies are from the Fermi level, and states are counted down to −12 eV. A shell may have gaps between its marks, so its centre is a mean and needn't be a level. Weight in a distant band can pull a mark far out, and the centre too.", "Densities of states are of both spins, and are converged to about 5%, except beside narrow peaks and in dips. Those at the Fermi level are averaged over about 0.1 eV, so beside a steep edge they take in its tail.", "The rest of the states lies in shells that aren't named, such as most elements' outer s, or in no orbital, as between the atoms. Most metals' empty p shells aren't projected on, so their neighbours' counts and shares take in part of that weight.", "The empty d shells of Sr and Ca are projected on for the shares, and not for the counts.", "The d shells of Sr and Ca are wide enough to take in part of the neighbours' states, so their weight at the Fermi level can be too high.", "These states are calculated without spin–orbit coupling, which would split Pt 5d."], "values": {"filled_shells": {"Pt 5d": {"electrons_per_atom": 9.6, "centre_eV": -3.03, "lower_mark_eV": -3.3, "upper_mark_eV": -2.8}}, "states_at_the_fermi_level_per_eV_per_atom": 0.44, "mean_states_per_eV_per_atom_in_ranges_from_the_fermi_level": {"−1.5 to 0 eV": 0.5, "−0.3 to 0 eV": 0.46, "0 to 0.3 eV": 0.82, "0 to 1.5 eV": 1.02}, "shares_at_the_fermi_level_percent": {"Sr 4d": 53, "Ca 3d": 15, "Pt 5d": 3, "the rest": 29}, "states_at_the_fermi_level_per_eV_per_atom_of_its_element": {"Sr 4d": 0.46, "Ca 3d": 0.27, "Pt 5d": 0.057}}, "structure": {"cell": {"a": 4.176, "b": 13.648, "c": 9.868}, "sites": [["Sr", "8f", 0, 0.1468, 0.0686], ["Ca", "4c", 0, 0.4087, 0.25], ["Pt", "4c", 0, 0.7636, 0.25]], "relaxed_in": "r²SCAN+rVV10", "starting_structure": "a calculated one from the Alexandria database"}, "ground_state": {"method": "r²SCAN+rVV10", "program": "our DFT code", "energy_above_hull_meV_per_atom": 37, "magnetic_order": "none"}, "notes_on_the_results": {"notes": ["Within 1.5 eV of the Fermi level the density of states, per eV and atom and averaged over about 0.1 eV, is highest (1.30) at +0.80 eV. Within 1.5 eV of the Fermi level it is lowest (0.34) at −0.95 eV.", "The remaining notes are on the crystal's structure and ground state.", "Another structure of this formula, one from Alexandria in space group Pnma, lies 8 meV per atom below the crystal."]}, "run_times": {"this_property": ["Our DFT code, r²SCAN+rVV10 single point with density of states, 2 runs (8 atoms, 324 k-points, 2,023-point k-mesh for the density of states): 44 to 48 s each on 16 vCPUs (AMD EPYC).", "Of these, the runs added for the analysis of the shells (methods run: r²SCAN+rVV10) used 13 vCPU-minutes.", "Of these, the runs added for the analysis of the Fermi level (methods run: r²SCAN+rVV10) used 12 vCPU-minutes.", "A calculation may also rest on runs that weren't added for it."]}}